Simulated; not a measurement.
{"formula": "LaScMg2Ag4", "space_group": "R-3m", "property": "Bader charges", "method": {"name": "r²SCAN, with Bader's analysis of the density", "program": "our DFT code", "known_error": "In our tests on over 100 crystals, our DFT code's and VASP's mean charges of an element differed by 0.01 e in the median, and by about 0.3 e at most, in perchlorates, where our DFT code's match a calculation with all the electrons."}, "notes": ["Sites are numbered by element in the order of the structure's list, and are given only where an element's atoms differ by 0.05 e or more.", "A Bader charge is not an oxidation state: in a salt it's usually smaller, and in an alloy it also counts how the atoms share the space.", "Our own script averages the atoms' charges, and gives any maximum of the density on a bond between two like atoms of a non-metal or metalloid to those atoms.", "Electrons between the atoms, as in an electride, count as an atom's unless the density has a maximum there."], "structure": {"cell": {"a": 4.8, "c": 25.872}, "sites": [["La", "3a", 0, 0, 0], ["Sc", "3b", 0, 0, 0.5], ["Mg", "6c", 0, 0, 0.2404], ["Ag", "6c", 0, 0, 0.1263], ["Ag", "6c", 0, 0, 0.3935]], "relaxed_in": "r²SCAN", "starting_structure": "a calculated one from the Alexandria database"}, "values": {"mean_charges_e": {"La": 1.45, "Sc": 1.53, "Mg": 1.44, "Ag": -1.47}, "charges_of_unlike_sites_e": {"Ag1": -1.43, "Ag2": -1.5}, "mean_basin_volumes_Å3": {"La": 23.7, "Sc": 12.0, "Mg": 7.8, "Ag": 30.2}}, "ground_state": {"method": "r²SCAN", "program": "our DFT code", "energy_above_hull_meV_per_atom": 25, "magnetic_order": "none"}, "run_times": {"this_property": ["Our DFT code, r²SCAN single point with Bader charges (8 atoms, 578 k-points): 23 s on 4 vCPUs (AMD EPYC)."]}}